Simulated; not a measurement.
{"formula": "LiMnO2", "space_group": "Pmmn", "property": "refractive index and optical absorption", "method": {"name": "r²SCAN+U by independent particles, moved to HSE06's gap, without excitons, local fields, phonons or spin–orbit coupling", "program": "dft", "known_error": "We have no test on magnets, and in our tests on 54 other crystals with direct gaps over 1.2 eV, it missed the refractive index measured below the gap by 3% on average."}, "notes": ["In a magnet one shift for all transitions is crude, and those within an ion's own shell, which colour many such crystals, are missing.", "The onsets share the error of HSE06's gap. In our tests on 44 magnetic insulators of 3d metals, HSE06 missed the measured gap, mostly an edge of absorption, by 0.7 eV on average, and was usually too wide.", "The remaining notes are on the crystal's structure and ground state.", "A real form can lie above another if it is made at high pressure or temperature. DFT can also misrank two forms, as r²SCAN puts rutile above anatase, and hcp Co above bcc.", "In our tests on oxides, the gap in r²SCAN with a U missed measured ones by 0.5 eV on average, and was about as often too wide as too narrow.", "r²SCAN+U can choose the wrong magnetic order, or give one to a crystal that really has none."], "caution": "Some of these results are doubtful; see the notes after them.", "structure": {"origin_choice": 2, "cell": {"a": 2.81, "b": 4.575, "c": 5.731}, "sites": [["Li", "2a", 0.25, 0.25, 0.1169], ["Mn", "2a", 0.25, 0.25, 0.6354], ["O", "2b", 0.25, 0.75, 0.1402], ["O", "2b", 0.25, 0.75, 0.6]], "relaxed_in": "r²SCAN+U (U = 1.7 eV on Mn)", "starting_structure": "a measured one from the Crystallography Open Database"}, "values": {"refractive_index_at_long_wavelengths": 2.05, "electronic_permittivity": 4.22, "refractive_index_at_589_nm": 2.11, "refractive_index_at_589_nm_by_polarisation": {"along a": 2.28, "along b": 1.94, "along c": 2.1}, "birefringence_at_long_wavelengths": 0.307, "birefringence_at_589_nm": 0.339, "abbe_number": 25, "onset_of_direct_absorption_at_1_per_μm_eV": 3.6, "onset_above_band_gap_eV": 0.29, "onset_of_direct_absorption_at_10_per_μm_eV": 4.99, "direct_absorption_at_589_nm_per_μm": 0, "efficiency_of_an_ideal_solar_cell_0.5_μm_thick_by_direct_absorption_percent": 0.9}, "ground_state": {"method": "r²SCAN+U", "program": "dft", "energy_above_hull_meV_per_atom": 10, "magnetic_order": "antiferromagnetic"}, "notes_on_the_results": {"notes": ["Every transition is moved up by 1.45 eV, which makes the least direct gap 3.41 eV, as in HSE06. The band gap in HSE06 is 3.31 eV, and without phonons nothing is absorbed between the two.", "The transition across r²SCAN+U's least direct gap is weak: its Kane energy 2|p|²/m is 0.03 eV, as a mean over polarisations (0.00 along a, 0.00 along b and 0.09 along c). The first transition at that point whose mean Kane energy is 1 eV or more lies 2.40 eV higher.", "Some polarisation reaches 1 per μm at 3.47 eV, and at 3.77 eV all of them do, a spread of 0.30 eV. By axis, it is first reached at 3.59 eV along a, 3.47 eV along b and 3.77 eV along c. In between, the strongest absorption falls back to 1.4 per μm, at 3.61 eV.", "Up to 10 eV, the mean ε₂, smoothed, has peaks of 0.25 at 4.0 eV, 6.3 at 6.1 eV and 4.3 at 8.0 eV.", "The order of its spins splits polarisations that the given structure makes alike, so the spread of the onsets is unsure, and the birefringence may owe something to that order.", "The remaining notes are on the crystal's structure and ground state.", "The crystal lies 10 meV per atom above another structure of this formula, one built by analogy with a form of LiDyO₂, in space group P2_1/c."]}, "run_times": {"this_property": ["HSE06 single point with band energies (16 atoms, 48 k-points, bands at 5 k-points, spin-polarised): 20 s on 16 vCPUs (AMD EPYC).", "r²SCAN+U single point with independent-particle optics, 2 runs (16 atoms, 256 k-points, spin-polarised): 21 s (1 k-point for the optics, 42 empty bands) and 7.5 min (58 empty bands) on 16 vCPUs (AMD EPYC).", "Together these used 2.2 vCPU-hours."]}}